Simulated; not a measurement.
{"material": "SrHg3", "space_group": "P6_3/mmc (194)", "method": "Plane-wave PAW DFT in our DFT code, on a perfect, fully ordered crystal, which may really be disordered, or stable only at another pressure or temperature. The main method, r²SCAN, relaxed it at 0 K within its space group, and searched its primitive cell for a lower electronic or magnetic state. Its Fermi surface is in r²SCAN, PBEsol, LAK (the meta-GGA of Lebeda, Aschebrock and Kümmel), HSE06 and r²SCAN with spin–orbit coupling, all from that structure and any moments, with no further search. Spin–orbit coupling is left out unless it's named. The interpolated bands were cut into sheets at a row of energies, for a thermal mean at 295 K, and Chambers's formula was summed over the electrons' semiclassical orbits on them, without magnetic breakdown. Except in any section on phonons, the scattering isn't calculated. Every state is assumed to have either the same mean free path λ or the same relaxation time, whose size then cancels from the weak-field Hall coefficient. In r²SCAN, PBEsol, LAK, HSE06 and r²SCAN with spin–orbit coupling the sheets are the program's coarser ones, since the run with the usual ones failed. The Hall tensors for assumed scattering in r²SCAN, PBEsol, LAK, HSE06 and r²SCAN with spin–orbit coupling, at 295 K, and any bands' parts of them, come instead from further runs, in which our own code summed the weak-field limit of Chambers's formula over the sheets' triangles, with no orbits. Those sheets were cut at the usual accuracy, though in r²SCAN, PBEsol, LAK, HSE06 and r²SCAN with spin–orbit coupling without the program's optional refinement.", "definitions": "The Hall tensor R is that of E = (R B) × J, and is negative for electrons. Its mean is a third of its trace. The Hall density is 1/|eR|, from that mean, and counts the carriers only for a single round pocket. ρλ is the resistivity times an equal path, and its mean is that of the mean conductivity. The Hall mobility is the size of the mean R over the mean resistivity, so in an anisotropic metal it mixes directions. It's left out where the anisotropy is extreme, or puts it above the mobility for every choice of axes. The ballistic conductance is per area of the named plane. x lies along a, y in the plane of a and b, and z at right angles to both.", "tests": "Our tests, as shares of a Hall tensor's largest component (or of 0.5e-10 m³/C, if that is more), for assumed scattering: in the main method, finer meshes and sheets moved about 4,000 metals' tensors at 0 K by a median 0.3%, about one in 100 by over 10%, and the worst by 56%. Our own sum over the triangles stands in for the orbits where the usual sheets failed, where ρλ differs over tenfold between directions, or where the tensors at 0 and 295 K lie very far apart. In PBEsol, VASP with BoltzTraP2 repeated 131 cells of up to 8 atoms within a median 2.5% for equal paths and 5% for equal times, though a tenth were over about 20% off, and the worst 73%. The finer settings moved the mean transverse magnetoresistance at 100 T nm by a median 0.3% of itself and up to 20%, where it's over 0.001%. HSE06's k-mesh is twice as coarse as the others', and neither it nor the phonons' meshes were tested.", "lab_check": "Our Hall coefficients missed their lab check, which was fixed beforehand for equal paths. In 15 nonmagnetic compounds at room temperature, two of them silicides and none an aluminide, the main method's differed from the measured ones by a median 59%, with one sign wrong, and 5 of 14 elements' signs were wrong too. For equal times the compounds' differed by 57%, with no sign wrong. With the phonons' own scattering they differed by 39%, with no sign wrong, in the 14 that gave a value. Most of the measurements are of films or were read off figures, and three doubtful ones were left out. Other studies of three of our worst misses, which we looked for only afterwards, differ from those used by up to tenfold and lie nearer to ours, so these figures may overstate our errors up to twofold.", "series": ["The Hg–Sr system: Hall coefficients", "Crystals in P6_3/mmc with 6 Hg and 2 X in the primitive cell: Hall coefficients"], "doubts": ["Some of these results are doubtful; see the notes after them."], "with_the_phonons'_scattering": "Its phonons weren't calculated, so its stability is unchecked too.", "Hall_coefficient_at_295_K_for_assumed_scattering_1e-10_m3_C": {"r²SCAN": {"equal_mean_free_paths": {"field along a": -3.38, "field along c": 1.83, "mean": -1.64}, "equal_relaxation_times": {"field along a": -2.88, "field along c": -0.074, "mean": -1.95}}, "PBEsol": {"equal_mean_free_paths": {"field along a": -3.47, "field along c": 1.95, "mean": -1.66}, "equal_relaxation_times": {"field along a": -3.03, "field along c": 0.097, "mean": -1.99}}, "LAK": {"equal_mean_free_paths": {"field along a": -3.59, "field along c": 1.78, "mean": -1.8}, "equal_relaxation_times": {"field along a": -2.63, "field along c": 0.729, "mean": -1.51}}, "HSE06": {"equal_mean_free_paths": {"field along a": -3.23, "field along c": 1.89, "mean": -1.52}, "equal_relaxation_times": {"field along a": -3.06, "field along c": 0.039, "mean": -2.03}}, "r²SCAN with spin–orbit coupling": {"equal_mean_free_paths": {"field along a": -3.79, "field along c": 1.75, "mean": -1.95}, "equal_relaxation_times": {"field along a": -3.47, "field along c": -0.599, "mean": -2.51}}}, "its_mean_for_equal_paths": {"sign": "All 5 methods with a value have it negative, though they share that assumption.", "range_across_methods_1e-10_m3_C": 0.43, "as_percent_of_their_mean_size": 25.0}, "from_that_mean": {"r²SCAN": {"sign": "as of electrons", "Hall_density_1e22_per_cm3": 3.81, "Hall_density_per_atom": 1.04, "Hall_mobility_for_each_nm_of_path_cm2_V_s": 1.17}, "PBEsol": {"sign": "as of electrons", "Hall_density_1e22_per_cm3": 3.76, "Hall_density_per_atom": 1.02, "Hall_mobility_for_each_nm_of_path_cm2_V_s": 1.2}, "LAK": {"sign": "as of electrons", "Hall_density_1e22_per_cm3": 3.47, "Hall_density_per_atom": 0.945, "Hall_mobility_for_each_nm_of_path_cm2_V_s": 1.33}, "HSE06": {"sign": "as of electrons", "Hall_density_1e22_per_cm3": 4.1, "Hall_density_per_atom": 1.12, "Hall_mobility_for_each_nm_of_path_cm2_V_s": 1.07}, "r²SCAN with spin–orbit coupling": {"sign": "as of electrons", "Hall_density_1e22_per_cm3": 3.21, "Hall_density_per_atom": 0.874, "Hall_mobility_for_each_nm_of_path_cm2_V_s": 1.08}}, "by_band_in_r²SCAN_for_equal_paths": {"about": "The bands near the Fermi level, upwards in energy, but for those with next to no part. Two that a screw axis sticks together on a face of the zone count as one.", "bands": [{"percent_of_the_conductivity": 52.1, "part_of_the_mean_Hall_coefficient_1e-10_m3_C": 1.6}, {"percent_of_the_conductivity": 41.9, "part_of_the_mean_Hall_coefficient_1e-10_m3_C": -2.41}, {"percent_of_the_conductivity": 6.0, "part_of_the_mean_Hall_coefficient_1e-10_m3_C": -0.826}]}, "magnetoresistance": {"about": "The rise of the resistivity in a field, in % and to no finer than 0.001, for equal paths. It depends only on the field times the path. A mean is over fields and currents along x, y and z. These values have no lab check.", "transverse_mean": {"r²SCAN": {"100 T nm": 5.1, "1000 T nm": 85.0}, "PBEsol": {"100 T nm": 5.2, "1000 T nm": 87.0}, "LAK": {"100 T nm": 5.3, "1000 T nm": 87.0}, "HSE06": {"100 T nm": 5.1, "1000 T nm": 85.0}, "r²SCAN with spin–orbit coupling": {"100 T nm": 3.8, "1000 T nm": 73.0}}, "longitudinal_mean": {"r²SCAN": {"100 T nm": 2.8, "1000 T nm": 38.0}, "PBEsol": {"100 T nm": 2.9, "1000 T nm": 39.0}, "LAK": {"100 T nm": 3.1, "1000 T nm": 40.0}, "HSE06": {"100 T nm": 2.8, "1000 T nm": 38.0}, "r²SCAN with spin–orbit coupling": {"100 T nm": 1.8, "1000 T nm": 29.0}}, "in_r²SCAN_at_100_T_nm": {"field along x": {"current along x": 3.0, "current along y": 5.1, "current along z": 6.4}, "field along y": {"current along x": 5.1, "current along y": 3.0, "current along z": 6.4}, "field along z": {"current along x": 3.7, "current along y": 3.7, "current along z": 2.4}}}, "Fermi_surface": {"r²SCAN": {"rho_lambda_1e-16_ohm_m2": {"along a": 15.5, "along c": 11.7, "mean": 14.0}, "mean_speed_1e5_m_s": 7.96, "ballistic_conductance_1e15_S_m2": {"(0001)": 0.595, "(10-10)": 0.486, "(11-20)": 0.5, "(10-11)": 0.56}}, "PBEsol": {"rho_lambda_1e-16_ohm_m2": {"along a": 15.2, "along c": 11.7, "mean": 13.8}, "mean_speed_1e5_m_s": 7.79, "ballistic_conductance_1e15_S_m2": {"(0001)": 0.596, "(10-10)": 0.494, "(11-20)": 0.508, "(10-11)": 0.564}}, "LAK": {"rho_lambda_1e-16_ohm_m2": {"along a": 15.1, "along c": 11.2, "mean": 13.5}, "mean_speed_1e5_m_s": 7.77, "ballistic_conductance_1e15_S_m2": {"(0001)": 0.622, "(10-10)": 0.501, "(11-20)": 0.515, "(10-11)": 0.581}}, "HSE06": {"rho_lambda_1e-16_ohm_m2": {"along a": 15.6, "along c": 12.2, "mean": 14.3}, "mean_speed_1e5_m_s": 8.83, "ballistic_conductance_1e15_S_m2": {"(0001)": 0.572, "(10-10)": 0.481, "(11-20)": 0.495, "(10-11)": 0.545}}, "r²SCAN with spin–orbit coupling": {"rho_lambda_1e-16_ohm_m2": {"along a": 18.7, "along c": 16.7, "mean": 18.0}, "mean_speed_1e5_m_s": 6.6, "ballistic_conductance_1e15_S_m2": {"(0001)": 0.427, "(10-10)": 0.398, "(11-20)": 0.404, "(10-11)": 0.425}}}, "at_0_K": {"Hall_coefficient_1e-10_m3_C": {"r²SCAN": {"equal_mean_free_paths": {"field along a": -3.27, "field along c": 2.09, "mean": -1.48}, "equal_relaxation_times": {"field along a": -3.1, "field along c": -0.037, "mean": -2.08}}}, "largest_change_of_a_component_with_finer_meshes_and_sheets_in_r²SCAN": {"equal_mean_free_paths": {"1e-10_m3_C": 0.005, "percent_of_the_largest_component": 0.1}, "equal_relaxation_times": {"1e-10_m3_C": 0.003, "percent_of_the_largest_component": 0.1}}}, "second_code": {"method": "VASP 6.6.1's PBEsol bands on the same structure, interpolated by BoltzTraP2 and summed at 295 K by our own code. That interpolation converges slowly where bands cross, so its values on a coarser mesh are given too.", "Hall_coefficient_1e-10_m3_C_from_1638_distinct_k_points": {"equal_mean_free_paths": {"field along a": -3.77, "field along c": 1.97, "mean": -1.86}, "equal_relaxation_times": {"field along a": -3.2, "field along c": 0.526, "mean": -1.96}}, "Hall_coefficient_1e-10_m3_C_from_784_distinct_k_points": {"equal_mean_free_paths": {"field along a": -3.45, "field along c": 1.42, "mean": -1.83}, "equal_relaxation_times": {"field along a": -3.11, "field along c": 0.433, "mean": -1.93}}, "largest_difference_from_dft's_PBEsol_as_percent_of_its_largest_component": {"equal_mean_free_paths": 8.8, "equal_relaxation_times": 14.0}}, "copper_calculated_likewise": {"Hall_coefficient_at_295_K_1e-10_m3_C": {"with_the_phonons'_scattering": {"r²SCAN": -0.399, "PBEsol": -0.389, "RPBE": -0.477}, "equal_mean_free_paths": {"r²SCAN": -0.357, "PBEsol": -0.358, "LAK": -0.35, "HSE06": -0.375}, "equal_relaxation_times": {"r²SCAN": -0.452, "PBEsol": -0.453, "LAK": -0.444, "HSE06": -0.472}}, "transverse_magnetoresistance_at_100_T_nm_percent": {"r²SCAN": 0.027, "PBEsol": 0.027, "LAK": 0.027, "HSE06": 0.028}}, "structure_in_r²SCAN": {"conventional_cell": {"lengths_A": [6.9863, 6.9863, 5.1583], "angles_deg": [90.0, 90.0, 120.0]}, "primitive_vectors_A": [[6.9863, 0.0, 0.0], [-3.4931, 6.0503, 0.0], [0.0, 0.0, 5.1583]], "fractional_sites": [["Sr", 0.3333, 0.6667, 0.25], ["Sr", 0.6667, 0.3333, 0.75], ["Hg", 0.845, 0.6899, 0.25], ["Hg", 0.3101, 0.155, 0.25], ["Hg", 0.845, 0.155, 0.25], ["Hg", 0.155, 0.3101, 0.75], ["Hg", 0.6899, 0.845, 0.75], ["Hg", 0.155, 0.845, 0.75]]}, "notes_on_the_results": {"doubts": ["In HSE06 the program warned of a possible lower state, with a gap or unpaired spins, though true metals can get that warning too. None was searched for.", "For a field along at least one axis, the Hall coefficient's sign depends on the scattering."]}, "run_times": ["r²SCAN relaxation of the crystal, with a search for lower electronic states, in our DFT code (8 atoms): 76 s on 32 vCPUs (Intel Xeon).", "r²SCAN Fermi sheets at 295 K, with their orbits in a magnetic field, in our DFT code, in which at least one calculation stopped for want of memory: 82 s on 16 vCPUs (Intel Xeon).", "r²SCAN Fermi sheets at 295 K, with their orbits in a magnetic field, in our DFT code (8 atoms): 83 s on 16 vCPUs (Intel Xeon).", "r²SCAN Fermi sheets at 0 K, with their orbits in a magnetic field, in our DFT code, 2 runs (8 atoms): 52 to 196 s each on 16 vCPUs (AMD EPYC, Intel Xeon).", "PBEsol Fermi sheets at 295 K, with their orbits in a magnetic field, in our DFT code, in which at least one calculation stopped for want of memory: 40 s on 16 vCPUs (AMD EPYC).", "PBEsol Fermi sheets at 295 K, with their orbits in a magnetic field, in our DFT code (8 atoms): 131 s on 16 vCPUs (Intel Xeon).", "LAK Fermi sheets at 295 K, with their orbits in a magnetic field, in our DFT code, in which at least one calculation stopped for want of memory: 72 s on 16 vCPUs (Intel Xeon).", "LAK Fermi sheets at 295 K, with their orbits in a magnetic field, in our DFT code (8 atoms): 217 s on 16 vCPUs (Intel Xeon).", "HSE06 Fermi sheets at 295 K, with their orbits in a magnetic field, in our DFT code, in which at least one calculation stopped for want of memory: 149 s on 16 vCPUs (Intel Xeon).", "HSE06 Fermi sheets at 295 K, with their orbits in a magnetic field, in our DFT code (8 atoms): 70 s on 16 vCPUs (Intel Xeon).", "r²SCAN with spin–orbit coupling Fermi sheets at 295 K, with their orbits in a magnetic field, in our DFT code, in which at least one calculation stopped for want of memory: 254 s on 16 vCPUs (Intel Xeon).", "r²SCAN with spin–orbit coupling Fermi sheets at 295 K, with their orbits in a magnetic field, in our DFT code (8 atoms): 66 s on 16 vCPUs (AMD EPYC).", "r²SCAN Fermi sheets at 295 K, for the sum over their triangles, in our DFT code (8 atoms): 34 s on 16 vCPUs (AMD EPYC).", "PBEsol Fermi sheets at 295 K, for the sum over their triangles, in our DFT code (8 atoms): 33 s on 16 vCPUs (AMD EPYC).", "LAK Fermi sheets at 295 K, for the sum over their triangles, in our DFT code (8 atoms): 33 s on 16 vCPUs (AMD EPYC).", "HSE06 Fermi sheets at 295 K, for the sum over their triangles, in our DFT code (8 atoms): 177 s on 16 vCPUs (AMD EPYC).", "r²SCAN with spin–orbit coupling Fermi sheets at 295 K, for the sum over their triangles, in our DFT code, in which at least one calculation stopped for want of memory: 92 s on 16 vCPUs (Intel Xeon).", "r²SCAN with spin–orbit coupling Fermi sheets at 295 K, for the sum over their triangles, in our DFT code (8 atoms): 141 s on 32 vCPUs (Intel Xeon)."]}